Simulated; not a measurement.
{"formula": "CsYCdSe3", "space_group": "Cmcm", "property": "relaxed structure and ground state", "method": {"name": "PBE", "program": "dft", "in_general": "The crystal is relaxed with density functional theory in a plane-wave PAW code, using PBE, a GGA functional, with spin. DFT starts from a learned potential's guess (PET-MAD or PET-OMat) where that lies near the starting structure, and from the starting structure too where the guess goes far. A few collinear magnetic orders are tried wherever a moment survives, and the relaxation keeps the starting symmetry unless such an order lowers it. All this is at 0 K, for perfectly ordered crystals, without zero-point energy, spin–orbit coupling, a Hubbard U or long-range dispersion forces."}, "values": {"volume_Å3_per_atom": 32.86, "density_g_per_cm3": 4.81, "formation_energy_eV_per_atom": -1.385, "band_gap_eV": 2.1, "least_direct_gap_eV": 2.1, "magnetic_order": "none"}, "structure": {"cell": {"a": 4.3, "b": 16.365, "c": 11.206}, "sites": [["Cs", "4c", 0, 0.2555, 0.25], ["Y", "4a", 0, 0, 0], ["Cd", "4c", 0, 0.5391, 0.25], ["Se", "4c", 0, 0.9395, 0.25], ["Se", "8f", 0, 0.3834, 0.5456]], "relaxed_in": "PBE", "starting_structure": "a measured one from the Crystallography Open Database", "before_relaxation": {"space_group": "Cmcm", "cell": {"a": 4.239, "b": 15.819, "c": 11.064}, "sites": [["Cs", "4c", 0, 0.2576, 0.25], ["Y", "4a", 0, 0, 0], ["Cd", "4c", 0, 0.5423, 0.25], ["Se", "4c", 0, 0.9408, 0.25], ["Se", "8f", 0, 0.3796, 0.5451]]}}, "measured": ["Measured at 153 K: a = 4.239 Å, b = 15.819 Å and c = 11.064 Å (Mitchell et al., Inorganic Chemistry, 2003; COD 4313788). The relaxed volume is 6.3% larger. In the measured cell, the relaxed fractional coordinates put every atom within 0.06 Å of its measured place."], "notes_on_the_results": {"notes": ["Relaxed CsYCdSe₃: space group Cmcm, 12 atoms in the primitive cell, 32.86 Å³ per atom, 4.81 g/cm³", "Neighbours: Cs has 8 Se (2 at 3.70, 4 at 3.88 and 2 at 3.92 Å). Y has 6 Se (4 at 2.92 and 2 at 2.97 Å) [YSe₆ octahedron, angles 85 to 95°]. Cd has 4 Se (2 at 2.62 and 2 at 2.70 Å) [CdSe₄ tetrahedron, angles 106 to 122°]. Se1 has 2 Cd at 2.70 Å (106° apart), 2 Y at 2.97 Å and 2 Cs at 3.70 Å. Se2 has 1 Cd at 2.62 Å, 2 Y at 2.92 Å and 3 Cs (2 at 3.88 and 1 at 3.92 Å). The shortest Y–Cd distance is 3.59 Å.", "Formation energy: −1.385 eV per atom, from bcc Cs (space group Im-3m), hcp Y (space group P6_3/mmc), hcp Cd (space group P6_3/mmc) and trigonal Se (space group P3_121).", "Magnetism: no moments survive from a start with parallel spins.", "Band gap (PBE): 2.10 eV, direct, at Γ."]}, "run_times": {"this_calculation": ["PBE single point, 2 runs (12 atoms): 12 s (24 k-points, spin-polarised) and 29 s (120 k-points) on 4 vCPUs (AMD EPYC).", "PBE relaxation (12 atoms, 24 k-points, 6 steps): 13 s on 4 vCPUs (AMD EPYC).", "PBE single point with band energies, 2 runs (12 atoms, 24 k-points): 12 s (bands at 4 k-points) and 26 s (bands at 49 k-points) on 4 vCPUs (AMD EPYC).", "Together these used 6.1 vCPU-minutes."]}}